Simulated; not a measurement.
{"formula": "KMnSb", "space_group": "P4/nmm", "property": "Mössbauer parameters", "of": {"nucleus": "121Sb"}, "method": {"name": "r²SCAN+rVV10", "program": "dft", "known_error": "In our tests its isomer shifts missed 16 measured ones by 0.5 mm/s on average, and its quadrupole couplings missed 83 measured ones of various elements, three of them Sb's, by 10% in the median."}, "notes": ["The parameters are for atoms at rest. Velocities are for the γ ray of 37.13 keV. The coupling is eQVzz, for the ground level's tabulated quadrupole moment Q of −543 mb (Stone, IAEA, INDC(NDS)-0833, 2021).", "The hyperfine field rests on the calculated magnetic order, leaves out its orbital and dipolar parts, and isn't given as a value. At Sb in Pd₂MnSb it was 15% too large (Phys. Rev. C 13, OSTI 7362589).", "The isomer shift is against InSb, from the density at the nucleus by a straight line that is fitted to the measured shifts of 16 sites. In our tests that line put InSb itself at +0.47 mm/s, and not at zero. How well it ranks similar crystals hasn't been tested.", "Spin–orbit coupling is left out, which can move the gradients at and beside Sb. In our tests it moved some heavy elements' by next to nothing, and Bi's in Bi₂Se₃ by over half.", "The gradients are those of the magnetic state, whose order, uneven filling of the orbitals or slight distortion can give a site a gradient or an asymmetry that the structure's symmetry forbids.", "The remaining notes are on the crystal's structure and ground state.", "Without a U, the gap in r²SCAN+rVV10 of a compound with moments on an open d shell can be several times too narrow.", "With spin–orbit coupling a gap in r²SCAN+rVV10 is usually too narrow, so it needn't be nearer the real one than the gap without.", "r²SCAN+rVV10 can choose the wrong magnetic order, or give one to a crystal that really has none."], "structure": {"origin_choice": 2, "cell": {"a": 4.626, "c": 8.114}, "sites": [["K", "2c", 0.25, 0.25, 0.3492], ["Mn", "2a", 0.75, 0.25, 0], ["Sb", "2c", 0.25, 0.25, 0.8073]], "relaxed_in": "r²SCAN+rVV10", "starting_structure": "a measured one from the Crystallography Open Database"}, "values": {"sites": {"Sb": {"isomer_shift_mm_per_s": 1.39, "quadrupole_coupling_mm_per_s": 0.16, "Vzz_1e21_V_per_m2": -0.37, "asymmetry": 0, "Vzz_axis": "along c", "contact_hyperfine_field_T": null}}}, "ground_state": {"method": "r²SCAN+rVV10", "program": "dft", "energy_above_hull_meV_per_atom": 0, "magnetic_order": "antiferromagnetic"}, "notes_on_the_results": {"notes": ["At Sb the calculation gives a contact hyperfine field of zero.", "By Löwdin's projections, Sb's valence shell holds 1.72 s and 4.59 p electrons, of which the p orbital along the axis of Vzz holds 1.56 electrons, and the two across it 1.52 each on average. These counts move charge from anions to cations, so they compare only between sites with like neighbours, and to about 0.03 electron. In our tests an imbalance of under 0.2 electron followed the gradient poorly. In a few test crystals an s electron was worth about −19 mm/s of shift, and a p electron +1."]}, "run_times": {"this_property": ["r²SCAN+rVV10 single point with electric field gradients (6 atoms, 216 k-points, spin-polarised): 31 s on 4 vCPUs (AMD EPYC).", "r²SCAN+rVV10 single point (6 atoms, 216 k-points, spin-polarised): 39 s on 4 vCPUs (AMD EPYC).", "Together these used 4.7 vCPU-minutes."]}}